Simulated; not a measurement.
{"formula": "Rb2PoBr2Cl4", "space_group": "I4/m", "property": "Bader charges", "method": {"name": "r²SCAN+rVV10, with Bader's analysis of the density", "program": "our DFT code", "known_error": "In our tests on over 100 crystals, our DFT code's and VASP's mean charges of an element differed by 0.01 e in the median, and by about 0.3 e at most, in perchlorates, where our DFT code's match a calculation with all the electrons."}, "notes": ["A Bader charge is not an oxidation state: in a salt it's usually smaller, and in an alloy it also counts how the atoms share the space.", "Our own script averages the atoms' charges, and gives any maximum of the density on a bond between two like atoms of a non-metal or metalloid to those atoms.", "The values leave out spin–orbit coupling.", "The remaining notes are on the crystal's structure and ground state.", "Nearly all the compounds of Po from which the hull is built are copies of like elements' compounds, so a missing competing phase is likelier than usual.", "Without spin–orbit coupling, the gap in r²SCAN+rVV10 of a compound of Pb, Bi or Po can be far wider than the real one, as it is in PbTe and Bi₂Te₃.", "With spin–orbit coupling a gap in r²SCAN+rVV10 is usually too narrow, so it needn't be nearer the real one than the gap without."], "structure": {"cell": {"a": 7.284, "c": 10.787}, "sites": [["Rb", "4d", 0, 0.5, 0.25], ["Po", "2a", 0, 0, 0], ["Br", "4e", 0, 0, 0.2563], ["Cl", "8h", 0.2018, 0.2955, 0]], "relaxed_in": "r²SCAN+rVV10", "starting_structure": "a guess, made by putting other elements into another crystal's structure, with its cell estimated from like compounds, by learned potentials and a fit to DFT's volumes"}, "values": {"mean_charges_e": {"Rb": 0.88, "Po": 1.88, "Br": -0.56, "Cl": -0.63}, "mean_basin_volumes_Å3": {"Rb": 28.8, "Po": 18.9, "Br": 38.6, "Cl": 33.1}}, "ground_state": {"method": "r²SCAN+rVV10", "program": "our DFT code", "energy_above_hull_meV_per_atom": 0, "magnetic_order": "none"}, "run_times": {"this_property": ["Our DFT code, r²SCAN+rVV10 single point with Bader charges (9 atoms, 5×5×5 k-mesh): 20 s on 4 vCPUs (AMD EPYC)."]}}